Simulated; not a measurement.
{"formula": "HoAl3(BO3)4", "space_group": "R32", "property": "point defect", "of": {"defect": "Mg on Ho's site"}, "method": {"name": "DD-RSH-CAM supercell at one k-point, with the atoms held where r²SCAN left them after a search in PBEsol, and corrected for its size", "program": "VASP 6.6.1, with our DFT code for the band gap and the permittivities, and pydefect 0.10.1 for the correction", "known_error": "Four deep acceptors' levels were 0.4 to 1.2 eV deeper than measured."}, "notes": ["Charges from +1 to −1 were calculated, in a supercell of 120 atoms whose images lie 11.0 Å apart. There, at one mean-value k-point, away from Γ, VASP relaxed eight defect structures with PBEsol, and then, with r²SCAN, the best at each charge that the defect held. A relaxation stops, often at its first step in the second functional, once it is predicted to gain under 4 meV more in the first or 8 meV in the second, and that gain is counted. One that runs out of steps may have up to 50 meV left. The size correction (after Kumagai and Oba) uses a static permittivity of 9.7 to 11.0 by axis.", "The remaining notes are on the crystal's structure and ground state.", "Ho is calculated as trivalent, with its 4f electrons held in the core, so their moment and levels are left out. Its PAW file is pslibrary's, regenerated with an added f projector that was set by agreement with VASP.", "The gap in r²SCAN is usually too narrow, but the 4f levels that are left out, above all Pr's and Tb's, can really lie inside a wide gap, and make the real one narrower still."], "caution": "Some of these results are doubtful; see the notes after them.", "values": {"stable_charges": null, "transition_levels": null}, "structure": {"cell": {"a": 9.276, "c": 7.208}, "sites": [["Ho", "3a", 0, 0, 0], ["Al", "9d", 0.5556, 0, 0], ["B", "3b", 0, 0, 0.5], ["B", "9e", 0.4433, 0, 0.5], ["O", "9e", 0.5916, 0, 0.5], ["O", "9e", 0.8512, 0, 0.5], ["O", "18f", 0.033, 0.2164, 0.1872]], "relaxed_in": "r²SCAN", "starting_structure": "a measured one from the Crystallography Open Database"}, "ground_state": {"method": "r²SCAN", "program": "our DFT code", "energy_above_hull_meV_per_atom": 0, "magnetic_order_without_4f_moments": "none"}, "notes_on_the_results": {"notes": ["VASP then ran DD-RSH-CAM on three of the defect's structures and on the perfect cell, with the atoms held. Those are the states that were stable in r²SCAN or might become so, and the hybrid hasn't tested any other charge. The valence-band top is the perfect cell's highest level, moved by r²SCAN's step from its k-point to the true top, and the gap of 9.7 eV is DD-RSH-CAM's by our DFT code. The 4f electrons of Ho are held in the core, so any band edge, level or trapping that they would bring is left out. DD-RSH-CAM's share of exact exchange falls from 100% at short range to 32% at long range, which is the inverse of the crystal's electronic permittivity, and is half way between at 0.3 Å.", "Its levels in DD-RSH-CAM aren't settled, since not every run finished soundly.", "Counting from the valence-band top, the study from r²SCAN's energies, in HSE06's gap of 7.5 eV, has (0/−1) at 1.39 eV. That puts (0/−1) 6.14 eV below HSE06's conduction-band bottom. That study's energy at a charge of 0 isn't plain r²SCAN's, whose self-interaction tends to spread a carrier. The trapped hole's energy is taken from its orbital, as calculated in the same structure without that carrier.", "These further numbers aren't settled. By DD-RSH-CAM's own states, at 0 and −1, (0/−1) lies 1.14 eV above the valence-band top."]}, "run_times": {"this_property": ["Our DFT code, r²SCAN DFPT permittivity and Born charges with their ground state (20 atoms, 4×4×4 k-mesh): 79 s on 16 vCPUs (Intel Xeon).", "Our DFT code, RPA@r²SCAN dielectric matrix at one q-point with its ground state (20 atoms, 4 k-points, 747 empty bands, 150 eV screening cutoff): 30 s on 16 vCPUs (Intel Xeon).", "Our DFT code, DD-RSH-CAM single point (20 atoms, 28 k-points): 35 s on 16 vCPUs (Intel Xeon).", "Our DFT code, DD-RSH-CAM's screened stand-in single point with band energies (20 atoms, 28 k-points, bands at 4 k-points): 86 s on 16 vCPUs (Intel Xeon).", "Our DFT code, r²SCAN single point (20 atoms, 4×4×4 k-mesh): 17 s on 4 vCPUs (Intel Xeon).", "Our DFT code, HSE06 single point with band energies (20 atoms, 28 k-points, bands at 4 k-points): 47 s on 16 vCPUs (Intel Xeon).", "Our DFT code, r²SCAN single point with band energies (20 atoms, 100 k-points, bands at 4 k-points): 16 s on 4 vCPUs (Intel Xeon).", "Our DFT code, r²SCAN DFPT Γ-point phonons, permittivity and Born charges with their ground state (20 atoms, 4×4×4 k-mesh): 4.5 min on 16 vCPUs (AMD EPYC).", "pydefect, finite-size charge corrections, 15 runs: 2 to 3 s each on 4 vCPUs, summing to 36 s.", "Its runs, timed or not, include those on the perfect crystal, and the semilocal search for the defect's structures."]}}